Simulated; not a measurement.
{"formula": "Cs2LiAu3F12", "space_group": "R-3", "property": "refractive index and optical absorption", "method": {"name": "r²SCAN by independent particles, moved to HSE06's gap, without excitons, local fields, phonons or spin–orbit coupling", "program": "dft", "known_error": "In our tests on 54 crystals with direct gaps over 1.2 eV, it missed the refractive index measured below the gap by 3% on average, while Abbe numbers were about a quarter too high, and absorption near the edge was often only half the measured."}, "notes": ["If p, d or f levels of Au form a band edge, spin–orbit coupling mixes them, which can brighten a weak or forbidden transition, though not one that parity forbids.", "If this gap lies between the filled and the empty d levels of Au, excitations within that shell can absorb light far below it.", "The onsets share the error of HSE06's gap. In our one test on a compound with trivalent Cu, Ag or Au, the mixed-valent AgO, HSE06's gap was a few tenths of an eV narrower than the measured one, though it often overstates other metals' gaps between d levels.", "The remaining notes are on the crystal's structure and ground state.", "In our tests on compounds of Rh, Ir, Pd, Pt or Au with oxygen or a halogen, the gap in r²SCAN was typically 30 to 50% narrower than HSE06's, which may itself be too wide.", "With spin–orbit coupling a gap in r²SCAN is usually too narrow, so it needn't be nearer the real one than the gap without."], "caution": "Some of these results are doubtful; see the notes after them.", "values": {"refractive_index_at_long_wavelengths": 1.62, "electronic_permittivity": 2.63, "refractive_index_at_589_nm": 1.64, "refractive_index_at_589_nm_by_polarisation": {"across c": 1.61, "along c": 1.71}, "birefringence_at_long_wavelengths": 0.09, "birefringence_at_589_nm": 0.098, "abbe_number": 45, "onset_of_direct_absorption_at_1_per_μm_eV": 4.69, "onset_above_band_gap_eV": 0.1, "onset_of_direct_absorption_at_10_per_μm_eV": 6.59, "direct_absorption_at_589_nm_per_μm": 0, "efficiency_of_an_ideal_solar_cell_0.5_μm_thick_by_direct_absorption_percent": 0.0}, "structure": {"cell": {"a": 7.984, "c": 16.705}, "sites": [["Cs", "6c", 0, 0, 0.3696], ["Li", "3a", 0, 0, 0], ["Au", "9d", 0.5, 0, 0.5], ["F", "18f", 0.0139, 0.218, 0.9289], ["F", "18f", 0.0583, 0.6006, 0.897]], "relaxed_in": "r²SCAN", "starting_structure": "a guess, made by putting other elements into another crystal's structure, and relaxing or resizing it with learned potentials"}, "ground_state": {"method": "r²SCAN", "program": "dft", "energy_above_hull_meV_per_atom": 0, "magnetic_order": "none"}, "notes_on_the_results": {"notes": ["Every transition is moved up by 1.66 eV, which makes the least direct gap 4.65 eV, as in HSE06. The band gap in HSE06 is 4.60 eV, and without phonons nothing is absorbed between the two.", "The transition across r²SCAN's least direct gap, at Γ, is forbidden or nearly so: its Kane energy 2|p|²/m is under 0.01 eV. No transition at that point up to 3.0 eV higher has a mean Kane energy of 1 eV.", "The polarisations' onsets lie close together: their spread, from where one reaches 1 per μm to where all do, is 0.06 eV.", "Up to 12 eV, the mean ε₂, smoothed by 0.1 eV, has peaks of 0.22 at 4.9 eV, 2.0 at 6.8 eV and 8.4 at 7.9 eV.", "Spin–orbit coupling, which is left out, narrows the least direct gap by 0.09 eV, and may move the onsets by as much.", "In hindsight, the test on AgO probably shows no error of HSE06's."]}, "run_times": {"this_property": ["HSE06 single point with band energies (18 atoms, 50 k-points, bands at 5 k-points): 53 s on 16 vCPUs (Intel Xeon).", "r²SCAN single point with independent-particle optics (18 atoms, 4×4×4 k-mesh, 143 bands, k·p interpolation between the k-points): 1.9 min on 4 vCPUs (Intel Xeon).", "r²SCAN single point with independent-particle optics (18 atoms, 4×4×4 k-mesh, 1 k-point for the optics, 31 empty bands): 47 s on 4 vCPUs (Intel Xeon).", "Together these used 25 vCPU-minutes."]}}